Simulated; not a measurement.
{"formula": "V2CoIr", "space_group": "P4/mmm", "property": "orbital make-up of the electronic states", "method": {"name": "r²SCAN, with Löwdin's projections of the states", "program": "our DFT code", "known_error": "In our tests on 61 crystals, our DFT code and VASP agreed within 0.05 eV on a centre and 1 point on a share nine times in ten, but another choice of orbitals often changes a share by 10 to 60% of itself, and typically moves a centre by 0.1 eV, or by 0.3 for an early metal's d and 0.7 for a metal's p."}, "notes": ["Our DFT code projects the states on free atoms' orbitals, made orthogonal by Löwdin's method, and our own script averages over energy, so counts and shares are approximate.", "A shell's centre is the mean energy of the middle 80% of its filled states, over all its element's atoms, and its marks are the means around their 10% and 90% points. Its count includes its share of the bonds, so a formally empty shell has one too.", "Energies are from the Fermi level, and states are counted down to −12 eV, or −17 for V 3d. A shell may have gaps between its marks, so its centre is a mean and needn't be a level. Weight in a distant band can pull a mark far out, and the centre too.", "Densities of states are of both spins, and are converged to about 5%, except beside narrow peaks and in dips. Those at the Fermi level are averaged over about 0.1 eV, so beside a steep edge they take in its tail.", "The rest of the states lies in shells that aren't named, such as most elements' outer s, or in no orbital, as between the atoms. Most metals' empty p shells aren't projected on, so their neighbours' counts and shares take in part of that weight.", "These states are calculated without spin–orbit coupling, which would split Ir 5d.", "The remaining notes are on the crystal's structure and ground state.", "r²SCAN puts the magnetic metals Cr, Fe and Co too low in energy beside many of their compounds, so one that has been made can seem unstable, most of all where that element is among its competing phases.", "r²SCAN can give a metal moments that are too large, or that the real one lacks, and can choose the wrong order."], "structure": {"cell": {"a": 3.775, "c": 3.563}, "sites": [["V", "2e", 0, 0.5, 0.5], ["Co", "1a", 0, 0, 0], ["Ir", "1c", 0.5, 0.5, 0]], "relaxed_in": "r²SCAN", "starting_structure": "a calculated one from the Alexandria database"}, "values": {"filled_shells": {"V 3d": {"electrons_per_atom": 3.9, "centre_eV": -2.06, "lower_mark_eV": -4.8, "upper_mark_eV": -0.3}, "Co 3d": {"electrons_per_atom": 7.8, "centre_eV": -2.02, "lower_mark_eV": -4.1, "upper_mark_eV": -0.6}, "Ir 5d": {"electrons_per_atom": 7.9, "centre_eV": -3.77, "lower_mark_eV": -5.3, "upper_mark_eV": -1.3}}, "states_at_the_fermi_level_per_eV_per_atom": 1.01, "mean_states_per_eV_per_atom_in_ranges_from_the_fermi_level": {"−1.5 to 0 eV": 1.28, "−0.3 to 0 eV": 1.2, "0 to 0.3 eV": 0.9, "0 to 1.5 eV": 1.05}, "shares_at_the_fermi_level_percent": {"V 3d": 63, "Co 3d": 18, "Ir 5d": 10, "the rest": 9}, "states_at_the_fermi_level_per_eV_per_atom_of_its_element": {"V 3d": 1.28, "Co 3d": 0.72, "Ir 5d": 0.42}}, "ground_state": {"method": "r²SCAN", "program": "our DFT code", "energy_above_hull_meV_per_atom": 119, "magnetic_order": "antiferromagnetic"}, "notes_on_the_results": {"notes": ["Within 1.5 eV of the Fermi level the density of states, per eV and atom and averaged over about 0.1 eV, is highest (1.83) at +1.30 eV. Within 1.5 eV of the Fermi level it is lowest (0.59) at +0.55 eV."]}, "run_times": {"this_property": ["Our DFT code, r²SCAN single point with density of states (8 atoms, 500 k-points, 2,601-point k-mesh for the density of states, spin-polarised): 15 s on 16 vCPUs (AMD EPYC)."]}}